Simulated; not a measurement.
{"formula": "Ba2Rh3PtSb4", "space_group": "P-4m2", "property": "Bader charges", "method": {"name": "r²SCAN, with Bader's analysis of the density", "program": "our DFT code", "known_error": "In our tests on over 100 crystals, our DFT code's and VASP's mean charges of an element differed by 0.01 e in the median, and by about 0.3 e at most, in perchlorates, where our DFT code's match a calculation with all the electrons."}, "notes": ["Sites are numbered by element in the order of the structure's list, and are given only where an element's atoms differ by 0.05 e or more.", "A Bader charge is not an oxidation state: in a salt it's usually smaller, and in an alloy it also counts how the atoms share the space.", "Our own script averages the atoms' charges, and gives any maximum of the density on a bond between two like atoms of a non-metal or metalloid to those atoms.", "Electrons between the atoms, as in an electride, count as an atom's unless the density has a maximum there.", "The values leave out spin–orbit coupling."], "values": {"mean_charges_e": {"Ba": 1.28, "Rh": -0.7, "Pt": -0.89, "Sb": 0.11}, "charges_of_unlike_sites_e": {"Rh1": -0.53, "Rh2": -0.78, "Sb1": 0.08, "Sb2": 0.08, "Sb3": 0.13}, "mean_basin_volumes_Å3": {"Ba": 24.8, "Rh": 21.9, "Pt": 24.4, "Sb": 23.8}}, "structure": {"cell": {"a": 4.724, "c": 10.517}, "sites": [["Ba", "2g", 0, 0.5, 0.2495], ["Rh", "1a", 0, 0, 0], ["Rh", "2g", 0, 0.5, 0.6178], ["Pt", "1b", 0.5, 0.5, 0], ["Sb", "1c", 0.5, 0.5, 0.5], ["Sb", "1d", 0, 0, 0.5], ["Sb", "2g", 0, 0.5, 0.8751]], "relaxed_in": "r²SCAN", "starting_structure": "a calculated one from the Alexandria database"}, "ground_state": {"method": "r²SCAN", "program": "our DFT code", "energy_above_hull_meV_per_atom": 43, "magnetic_order": "none"}, "run_times": {"this_property": ["Our DFT code, r²SCAN single point with Bader charges (10 atoms, 384 k-points): 48 s on 4 vCPUs (AMD EPYC)."]}}